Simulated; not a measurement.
{"material": "Pnma SrNbO₃(010) on P-6m2 TaN(10-10)", "family": "joints between two conductors", "design": {"substrate": "TaN P-6m2", "film": "SrNbO3", "fit": 1}, "method": "One abrupt interface between two stoichiometric slabs in vacuum, at 0 K, with the film strained to the substrate. Indices are on the axes of each space group's standard setting. Each crystal was relaxed beforehand in r²SCAN+rVV10 in VASP. The learned potential PET-MAD ranked its faces and endings, and with D3 chose the arrangement, and but for magnetic metals and some other magnets set the film's thinning and inner displacements and each slab's far face, which DFT holds as they are. r²SCAN+rVV10 in our DFT code (PAW, 480 eV, dipole correction) relaxed up to 6 Å on each side of the interface, and the same atoms of each slab alone, for up to three pairs of endings. The values are those of the pair with the highest work of separation less the cost of its two cuts, which is the potential's less what the bare slabs gain in DFT.", "check_against_measurements": {"summary": "The works were compared with published values for 30 pairs. The 6 pairs of solid elements, whose values rest on estimated surface energies, were 0.27 J/m² off (root mean square), but the 24 of a metal on a carbide, nitride or boride, mostly measured as liquid drops and then raised by 28% (the median by which the solid metals' calculated surface energies exceed their liquids' measured surface tensions), were 1.3 J/m² too high on average, and their differences hardly beat predicting none (1.15 against 1.26 J/m²). The work functions of 41 faces, nearly all of elements, were 0.31 eV off, and 0.11 eV too low on average. Works between other compounds, and the distance, are unchecked. About a fifth of the library was added after this comparison: most of its magnets, ordered alloys and semimetals, every crystal of over 24 atoms, and those with Pr, Nd or a noble gas.", "properties": {"work of separation": {"bar": "missed, with an error in a change of 1.18 J/m², against a bar of 0.45 and 1.44 for predicting no change", "least_change_taken_as_resolved": "1.45 J/m²"}, "contact potential": {"bar": "missed, with an error in a change of 0.41 eV, against a bar of 0.30 and 0.82 for predicting no change", "least_change_taken_as_resolved": "0.45 eV"}}}, "warnings": ["SrNbO₃ is taken to have no magnetic order, and so has no spin here, whether or not r²SCAN would give it a moment.", "Nothing tests how far the two crystals would react in time, or whether this interface could be grown. Other faces, endings or oxygen contents can give very different values."], "substrate": {"formula": "TaN", "space_group": "P-6m2", "lattice_lengths_A": [2.931, 2.931, 2.881], "face": "(10-10)", "cells_in_the_ending": 1, "outer_planes_before_relaxing": "N, Ta at 0.8 Å, N at 2.5 Å", "on_the_relaxed_bare_face": "each element's outermost atom lies at a depth of 0.0 Å for N and 0.6 Å for Ta", "bare_work_function_eV": 5.44}, "film": {"formula": "SrNbO3", "space_group": "Pnma", "lattice_lengths_A": [5.676, 8.051, 5.684], "face": "(010)", "cells_in_the_ending": 1, "outer_planes_before_relaxing": "Nb₂O₄, Sr₂O₂ at 2.1 Å", "on_the_relaxed_bare_face": "each element's outermost atom lies at a depth of 0.0 Å for O, 0.1 Å for Nb and 1.8 Å for Sr", "note": "The lattice lengths are the unstrained crystal's, and the bare levels the strained film's.", "bare_work_function_eV": 2.09}, "fit": "1 cell of SrNbO₃(010) on 4 of TaN(10-10), with [100] along [0001], in 33.8 Å² and 70 atoms; the film is strained by +3.1% and +1.5% in the plane and −1.2% along its normal", "values": {"work_of_separation_J_per_m2": 2.55, "shortest_distance_across_A": 2.12, "contact_potential_eV": -3.35}, "standard_errors": {}, "definitions": {"work_of_separation_J_per_m2": "The energy to part the interface into two relaxed slabs, with the film still strained.", "shortest_distance_across_A": "The shortest distance between an atom of the substrate and one of the film.", "contact_potential_eV": "The film's work function less the substrate's, on the bare faces that join."}, "search": ["the learned potential PET-MAD, with D3's dispersion, relaxed 32 placings of 2 pairs of endings, and has a work of separation of 2.44 J/m² for this one", "TaN ends, before relaxing and in one cell of its face, in N, Ta at 0.8 Å, N at 2.5 Å", "SrNbO₃ ends, before relaxing and in one cell of its face, in Nb₂O₄, Sr₂O₂ at 2.1 Å"], "other_endings": ["in the same DFT with SrNbO₃ ending in Sr₂O₂, Nb₂O₄ at 2.0 Å, which ranks 0.80 J/m² behind: contact potential −3.33 eV and work of separation 1.73 J/m², with a bare work function of 2.12 eV for SrNbO₃ and Sr–N nearest across (its joined cell's furthest atom, of Sr, moved 0.34 Å)"], "bonding": "shortest distance across 2.12 Å (Nb–N, the film's atom first); contacts within 1.17 times their covalent radii and 0.7 Å of both atoms' shortest: Nb–N 5.9 per nm² at 2.12 Å", "structure": {"cell_A": [[5.762, 0.0, 0.0], [0.0, 5.861, 0.0], [0.0, 0.0, 36.0]], "symbols": "Ta N Ta N Ta N Ta N Ta N Ta N Ta N Ta N Ta N Ta N Ta N Ta N Ta N Ta N Ta N Ta N Ta N Ta N Ta N Ta N Sr Sr O O O O Nb Nb O O Sr Sr O O O O Nb Nb O O Sr Sr O O O O Nb Nb O O", "substrate_atoms": 40, "positions_from_the_learned_potential_A": [[0.0, 2.93, 6.54], [1.44, 1.47, 7.38], [0.0, 1.47, 9.06], [1.44, 5.86, 9.91], [0.0, 2.93, 11.6], [1.44, 1.47, 12.44], [0.01, 1.46, 14.15], [1.44, 5.86, 14.98], [0.0, 0.0, 16.71], [1.44, 1.47, 17.34], [0.0, 0.0, 6.54], [1.44, 4.4, 7.38], [0.0, 4.4, 9.06], [1.44, 2.93, 9.91], [0.0, 5.86, 11.6], [1.44, 4.4, 12.44], [5.76, 4.4, 14.14], [1.44, 2.94, 14.97], [0.0, 2.93, 16.7], [1.44, 4.39, 17.43], [2.88, 2.93, 6.54], [4.32, 1.47, 7.38], [2.88, 1.47, 9.06], [4.32, 5.86, 9.91], [2.88, 2.93, 11.6], [4.32, 1.47, 12.44], [2.88, 1.46, 14.15], [4.32, 0.0, 14.98], [2.88, 0.0, 16.72], [4.32, 1.47, 17.43], [2.88, 0.0, 6.54], [4.32, 4.4, 7.38], [2.88, 4.4, 9.06], [4.32, 2.93, 9.91], [2.88, 5.86, 11.6], [4.32, 4.4, 12.44], [2.89, 4.4, 14.15], [4.32, 2.92, 14.97], [2.88, 2.93, 16.7], [4.32, 4.39, 17.34], [4.22, 4.55, 29.21], [1.35, 1.31, 29.2], [1.5, 4.73, 29.46], [4.37, 1.12, 29.46], [2.81, 2.88, 27.68], [5.69, 2.98, 27.68], [4.3, 1.49, 27.52], [1.42, 4.37, 27.52], [0.04, 0.05, 27.31], [2.92, 5.81, 27.3], [4.37, 4.39, 25.44], [1.49, 1.46, 25.44], [1.4, 4.13, 25.52], [4.29, 1.73, 25.52], [2.91, 5.83, 23.71], [0.03, 0.03, 23.71], [1.44, 4.39, 23.52], [4.33, 1.48, 23.52], [5.74, 2.95, 23.43], [2.85, 2.91, 23.44], [4.32, 4.41, 21.33], [1.45, 1.46, 21.33], [1.45, 4.55, 21.58], [4.31, 1.31, 21.58], [2.88, 2.94, 19.77], [0.0, 2.93, 19.77], [4.33, 1.46, 19.55], [1.45, 4.41, 19.55], [0.0, 0.01, 19.65], [2.88, 0.0, 19.64]], "relaxed_positions_A": [[0.0, 2.93, 6.54], [1.44, 1.47, 7.38], [0.0, 1.47, 9.06], [1.44, 5.86, 9.91], [0.0, 2.93, 11.6], [1.44, 1.47, 12.44], [0.0, 1.46, 14.14], [1.44, 5.85, 14.99], [0.0, 0.0, 16.72], [1.44, 1.48, 17.31], [0.0, 0.0, 6.54], [1.44, 4.4, 7.38], [0.0, 4.4, 9.06], [1.44, 2.93, 9.91], [0.0, 5.86, 11.6], [1.44, 4.4, 12.44], [5.76, 4.4, 14.14], [1.44, 2.94, 14.98], [0.0, 2.93, 16.69], [1.44, 4.39, 17.39], [2.88, 2.93, 6.54], [4.32, 1.47, 7.38], [2.88, 1.47, 9.06], [4.32, 5.86, 9.91], [2.88, 2.93, 11.6], [4.32, 1.47, 12.44], [2.88, 1.46, 14.14], [4.32, 0.01, 14.99], [2.88, 0.0, 16.72], [4.32, 1.47, 17.39], [2.88, 0.0, 6.54], [4.32, 4.4, 7.38], [2.88, 4.4, 9.06], [4.32, 2.93, 9.91], [2.88, 5.86, 11.6], [4.32, 4.4, 12.44], [2.88, 4.4, 14.14], [4.32, 2.92, 14.98], [2.88, 2.93, 16.69], [4.32, 4.38, 17.31], [4.22, 4.55, 29.16], [1.35, 1.31, 29.16], [1.51, 4.74, 29.41], [4.37, 1.12, 29.41], [2.82, 2.88, 27.63], [5.69, 2.99, 27.64], [4.3, 1.49, 27.47], [1.42, 4.38, 27.47], [0.04, 0.05, 27.26], [2.92, 5.82, 27.25], [4.37, 4.4, 25.4], [1.49, 1.47, 25.39], [1.41, 4.13, 25.48], [4.29, 1.73, 25.48], [2.91, 5.83, 23.64], [0.03, 0.03, 23.64], [1.45, 4.39, 23.47], [4.33, 1.48, 23.47], [5.74, 2.96, 23.35], [2.85, 2.9, 23.36], [4.32, 4.41, 21.28], [1.44, 1.46, 21.28], [1.45, 4.56, 21.5], [4.32, 1.3, 21.5], [2.88, 2.93, 19.67], [0.0, 2.93, 19.67], [4.32, 1.46, 19.52], [1.44, 4.41, 19.52], [0.0, -0.0, 19.51], [2.88, 0.0, 19.51]], "largest_force_eV_per_A": 0.06}, "run_times": ["structure search with the learned potential PET-MAD and D3 (70 atoms): 172 s on 16 vCPUs (AMD EPYC).", "r²SCAN+rVV10 relaxation of a slab in our DFT code, 3 runs (30 to 70 atoms): 109 to 803 s each on 16 vCPUs (Intel Xeon).", "r²SCAN+rVV10 single point of a slab in our DFT code, 3 runs (30 to 70 atoms): 94 to 685 s each on 16 vCPUs (Intel Xeon).", "r²SCAN+rVV10 relaxation of a slab in our DFT code, 2 runs (40 to 70 atoms): 46 to 313 s each on 16 vCPUs (Intel Xeon).", "r²SCAN+rVV10 single point of a slab in our DFT code, 2 runs (40 to 70 atoms): 32 to 143 s each on 16 vCPUs (Intel Xeon)."]}